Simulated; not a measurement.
{"formula": "LaAlTe2", "space_group": "Pm", "property": "piezoelectric response", "method": {"name": "r²SCAN+rVV10, from the Berry phases and stresses of strained cells, the Born charges and the vibrations at Γ, at 0 K, with the response to a field in r²SCAN", "program": "dft", "known_error": "In our tests of r²SCAN on three crystals like wurtzite, d₃₃ was 2 to 20% from the measured one, and a soft crystal's coefficients, or those whose electrons' and atoms' parts largely cancel, can be much further off."}, "notes": ["The coefficients are the independent ones of one domain, in Voigt's notation, with x along a and y in the plane of a and b. e is for a held strain, and d for a free crystal. Both change sign in the inverted crystal.", "The values leave out spin–orbit coupling.", "The remaining notes are on the crystal's structure and ground state.", "Without spin–orbit coupling, a narrow gap in r²SCAN+rVV10 of a compound of Sb, Te, Hg or Tl can be too wide as well as too narrow."], "caution": "Some of these results are doubtful; see the notes after them.", "structure": {"cell": {"a": 4.488, "b": 4.405, "c": 6.33, "beta": 110.51}, "sites": [["La", "1a", 0, 0, 0], ["Al", "1b", 0.3173, 0.5, 0.399], ["Te", "1a", 0.7184, 0, 0.4174], ["Te", "1b", 0.4232, 0.5, 0.8425]], "relaxed_in": "r²SCAN+rVV10", "starting_structure": "a calculated one from the Alexandria database"}, "values": {"largest_longitudinal_e_C_per_m2": 0.6, "largest_longitudinal_d_pC_per_N": 12.3, "largest_shear_d_pC_per_N": 17.4, "size_of_hydrostatic_d_pC_per_N": 3.2, "largest_longitudinal_g_mV_m_per_N": 63.7, "largest_thickness_coupling_k2_percent": 2.4, "largest_shear_thickness_coupling_k2_percent": 3.7, "largest_clamped_film_e31f_C_per_m2": 0.64, "largest_harvesting_figure_GPa": 1.9, "e_C_per_m2": {"e11": 0.6, "e12": -0.28, "e13": 0.02, "e15": 0.0, "e24": -0.49, "e26": -0.18, "e31": -0.12, "e32": -0.16, "e33": 0.5, "e35": -0.08}, "d_pC_per_N": {"d11": 12.2, "d12": -7.9, "d13": -1.2, "d15": 0.5, "d24": -13.5, "d26": -3.1, "d31": -2.9, "d32": -2.7, "d33": 6.3, "d35": -1.8}, "elastic_constants_GPa": {"C11": 77.5, "C12": 39.2, "C13": 32.8, "C22": 91.2, "C23": 31.2, "C33": 106, "C44": 36.2, "C55": 35.6, "C66": 50.3, "C15": -3.4, "C25": -2.0, "C35": -5.7, "C46": 1.5}}, "ground_state": {"method": "r²SCAN+rVV10", "program": "dft", "energy_above_hull_meV_per_atom": 54, "magnetic_order": "none"}, "notes_on_the_results": {"notes": ["The longitudinal e is largest in size along (x, y, z) = (−1.00, 0.00, 0.06), at −0.60 C/m². Of that, −0.04 comes from the electrons with the atoms held, and −0.56 from the atoms' shifts, to which the vibration at 174 cm⁻¹ (72% Al and 25% Te, by kinetic energy) gives −0.72.", "A plate's most nearly longitudinal thickness vibration has a coupling k² of up to 2.4%, with the plate's normal along a. Along it, the static permittivity with the cell held is 20.7, and the stiffness against stretching is 77 GPa. A shear thickness vibration's k² is up to 3.7%, with the normal along (x, y, z) = (−0.77, 0.00, 0.64). Its motion is along (x, y, z) = (0.73, 0.00, 0.68), with an e of 0.44 C/m² in size and a stiffness at zero field of 28.7 GPa. The static permittivity along that normal is 19.7.", "In a film that its substrate holds in the plane, the transverse coefficient e₃₁,f, which is the charge on its faces for a stretch in the plane, is up to 0.64 C/m² in size, with the film's normal along (x, y, z) = (0.10, 0.85, 0.51). With that normal, e₃₁,f is +0.64 C/m² for a stretch along (x, y, z) = (0.02, −0.52, 0.85), against +0.16 for one across that. Of the +0.64, +0.28 comes from the electrons with the atoms held, and +0.36 from the atoms' shifts, to which the vibration at 132 cm⁻¹ (62% La and 37% Te, by kinetic energy) gives +0.20. The harvesting figure e₃₁,f²/ε is up to 1.9 GPa, with the normal along (x, y, z) = (0.99, 0.00, 0.17), where e₃₁,f is 0.59 C/m² in size and the film's relative permittivity is 20.9.", "In size, the largest longitudinal d is 12.3 pC/N, along (x, y, z) = (−1.00, 0.00, 0.06). The largest voltage coefficient g of a plate with electrodes on its faces, which is d over the free crystal's permittivity, both along its normal, is 63.7 mV m/N, along (x, y, z) = (−1.00, 0.00, 0.04). The largest shear coefficient of any cut is 17.4 pC/N in size, with the field along (x, y, z) = (0.81, 0.57, 0.18), and the shear in a plane that contains the field. The hydrostatic coefficient, which is the polarisation that an equal pressure on all sides gives, is 3.2 pC/N in size.", "A run warned that its k-mesh is coarse for the Berry phase, since the states at two neighbouring points overlap by only 0.79. So e and the figures that follow from it may be off, by an amount that we haven't tested."]}, "run_times": {"this_property": ["r²SCAN+rVV10 finite-difference Γ-point phonons with their ground state (4 atoms, 350 k-points): 77 s on 16 vCPUs (Intel Xeon).", "r²SCAN DFPT permittivity and Born charges with their ground state (4 atoms, 350 k-points, further k-points of its own for the field's response): 36 s on 16 vCPUs (AMD EPYC).", "r²SCAN+rVV10 single point with Berry-phase polarisation, 5 runs (4 atoms, 700 k-points): 32 to 50 s each on 4 vCPUs (Intel Xeon), summing to 3.8 min.", "r²SCAN+rVV10 single point with Berry-phase polarisation, 4 runs (4 atoms, 700 k-points): 17 to 40 s each on 16 vCPUs, summing to 1.7 min.", "Together these used 72 vCPU-minutes."]}}